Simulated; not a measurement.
{"formula": "YCoH4", "space_group": "Cmcm", "property": "orbital make-up of the electronic states", "method": {"name": "r²SCAN, with Löwdin's projections of the states", "program": "our DFT code", "known_error": "In our tests on 61 crystals, our DFT code and VASP agreed within 0.05 eV on a centre and 1 point on a share nine times in ten, but another choice of orbitals often changes a share by 10 to 60% of itself, and typically moves a centre by 0.1 eV, or by 0.3 for an early metal's d and 0.7 for a metal's p."}, "notes": ["Our DFT code projects the states on free atoms' orbitals, made orthogonal by Löwdin's method, and our own script averages over energy, so counts and shares are approximate.", "A shell's centre is the mean energy of the middle 80% of its filled states, over all its element's atoms, and its marks are the means around their 10% and 90% points. Its count includes its share of the bonds, so a formally empty shell has one too.", "Energies are from the valence-band top, and states are counted down to −12 eV, or −17 for Y 4d. A shell may have gaps between its marks, so its centre is a mean and needn't be a level. Weight in a distant band can pull a mark far out, and the centre too.", "The shares of the highest filled and the lowest empty state are means over any states that are degenerate with them. Those within 0.3 eV can differ, since a flatter band nearby can outweigh that state.", "The rest of the states lies in shells that aren't named, such as most elements' outer s, or in no orbital, as between the atoms. Most metals' empty p shells aren't projected on, so their neighbours' counts and shares take in part of that weight.", "The d shell of Y is wide enough to take in part of the neighbours' states, so its weight in the filled states can be too high.", "The remaining notes are on the crystal's structure and ground state.", "A non-collinear magnetic order, of which none was calculated, may be lower.", "r²SCAN can choose the wrong magnetic order, or give one to a crystal that really has none."], "caution": "The crystal's structure or ground state is in some doubt; see the notes after the results.", "structure": {"cell": {"a": 3.582, "b": 11.611, "c": 4.742}, "sites": [["Y", "4c", 0, 0.3663, 0.25], ["Co", "4c", 0, 0.0965, 0.25], ["H", "4a", 0, 0, 0], ["H", "4c", 0, 0.5918, 0.25], ["H", "8f", 0, 0.193, 0.0007]], "relaxed_in": "r²SCAN", "starting_structure": "a calculated one from the Alexandria database"}, "values": {"filled_shells": {"Y 4d": {"electrons_per_atom": 2.0, "centre_eV": -5.1, "lower_mark_eV": -8.0, "upper_mark_eV": -1.8}, "Co 3d": {"electrons_per_atom": 7.9, "centre_eV": -2.82, "lower_mark_eV": -5.8, "upper_mark_eV": -1.7}, "H 1s": {"electrons_per_atom": 1.2, "centre_eV": -6.56, "lower_mark_eV": -9.1, "upper_mark_eV": -4.1}}, "shares_within_0.3_eV_of_the_valence_band_top_percent": {"Co 3d": 47, "H 1s": 36, "Y 4d": 12, "the rest": 6}, "shares_within_0.3_eV_of_the_conduction_band_bottom_percent": {"Co 3d": 55, "Y 4d": 38, "H 1s": 2, "the rest": 5}, "shares_of_the_highest_filled_state_percent": {"H 1s": 45, "Co 3d": 40, "Y 4d": 8, "the rest": 7}, "shares_of_the_lowest_empty_state_percent": {"Y 4d": 44, "Co 3d": 42, "H 1s": 3, "the rest": 11}}, "ground_state": {"method": "r²SCAN", "program": "our DFT code", "energy_above_hull_meV_per_atom": 0, "magnetic_order": "antiferromagnetic"}, "notes_on_the_results": {"notes": ["The remaining notes are on the crystal's structure and ground state.", "Calculated moments can open a gap as narrow as this crystal's in one that is really a metal, as r²SCAN's do in TaSe₂, though a real gap may also be wider."]}, "run_times": {"this_property": ["Our DFT code, r²SCAN single point with density of states (24 atoms, 150 k-points, 960-point k-mesh for the density of states, spin-polarised): 61 s on 16 vCPUs (Intel Xeon)."]}}